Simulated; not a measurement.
{"material": "amorphous Si₆₈Ba₁₆Al₁₀P₆ oxide", "nominal_atomic_percent": {"Al": 3.55, "Ba": 5.67, "O": 64.54, "P": 2.13, "Si": 24.11}, "how_its_cells_were_made": "The learned potential PET-MAD-S 1.6 cooled 6 melts of about 101 atoms (starting temperature 4000 to 4300 K) at 88 to 94 K/ps, with its pressure corrected to DFT's, to 45% of their starting temperature, and then to 300 K in a few ps. VASP, in r²SCAN+rVV10 without spin, then relaxed each glass's atoms and volume at 0 K. Springs kept the hot anions from pairing. So fast a quench leaves more disorder than a real glass has, and the composition may really crystallise or unmix.", "cell": "Number 3 of 6. One cell's values scatter about the glass's.", "atoms_in_the_cell": {"Al": 3, "Ba": 6, "O": 66, "P": 3, "Si": 24}, "structure": {"method": "A learned potential's quench, last relaxed in r²SCAN+rVV10 by our DFT code.", "cubic_cell_side_angstrom": 11.478, "positions_angstrom": {"Al": [[11.03, 10.29, 3.87], [7.64, 3.54, 3.26], [6.27, 6.13, 4.04]], "Ba": [[3.39, 8.86, 5.54], [3.33, 8.75, 10.45], [6.91, 7.26, 10.16], [7.81, 9.25, 5.22], [0.54, 4.03, 7.61], [5.39, 3.51, 0.83]], "O": [[4.3, 5.61, 7.32], [7.6, 11.2, 1.52], [2.57, 10.19, 0.98], [3.25, 4.48, 0.66], [0.59, 9.92, 2.51], [7.74, 4.0, 9.99], [8.52, 1.02, 8.47], [10.81, 7.55, 0.04], [1.73, 11.1, 6.61], [7.95, 2.46, 1.89], [10.08, 2.92, 9.38], [9.14, 4.09, 3.88], [0.32, 9.74, 10.53], [9.26, 8.74, 9.81], [10.75, 0.28, 9.33], [9.39, 10.19, 3.2], [2.75, 4.46, 8.93], [1.72, 4.99, 2.74], [6.6, 2.6, 4.28], [2.2, 1.78, 5.22], [5.7, 9.43, 6.57], [3.82, 10.35, 8.03], [2.18, 8.2, 7.82], [5.26, 4.21, 9.24], [6.02, 7.76, 3.41], [8.6, 9.92, 7.45], [8.98, 1.33, 11.09], [11.02, 8.83, 8.02], [4.76, 0.95, 5.36], [10.51, 1.52, 1.79], [1.93, 11.41, 9.31], [5.53, 9.95, 2.04], [8.79, 7.32, 7.58], [1.06, 3.03, 1.23], [6.52, 11.45, 3.72], [9.73, 9.96, 0.58], [6.69, 4.94, 2.84], [7.21, 5.31, 7.84], [5.48, 7.66, 0.7], [4.26, 3.36, 6.02], [4.3, 6.43, 9.67], [6.06, 0.11, 8.25], [5.39, 0.98, 1.65], [7.38, 6.41, 5.43], [9.62, 3.67, 0.41], [7.33, 0.76, 6.04], [1.16, 6.98, 4.29], [0.78, 5.39, 0.19], [9.39, 4.96, 6.4], [11.47, 0.26, 4.67], [0.05, 4.57, 4.81], [10.03, 6.63, 4.53], [2.86, 10.34, 3.53], [7.77, 8.63, 1.71], [5.72, 9.17, 9.31], [6.75, 2.65, 7.77], [0.17, 6.84, 6.65], [2.39, 5.01, 5.47], [4.75, 5.76, 4.78], [3.34, 1.43, 7.56], [0.68, 0.85, 11.37], [10.01, 5.47, 10.09], [0.17, 1.79, 6.9], [11.04, 9.0, 5.06], [1.63, 0.69, 2.3], [0.59, 6.72, 9.31]], "P": [[2.0, 10.58, 2.32], [6.19, 11.34, 2.18], [4.03, 5.21, 8.84]], "Si": [[0.62, 1.51, 1.36], [8.68, 9.97, 1.79], [9.36, 4.02, 10.35], [5.47, 10.07, 8.01], [0.71, 7.7, 7.96], [7.18, 1.06, 7.63], [10.41, 9.01, 10.96], [0.57, 11.31, 10.16], [9.59, 1.34, 9.57], [11.34, 6.26, 10.69], [9.96, 5.01, 4.84], [11.32, 7.45, 5.14], [1.77, 4.49, 1.16], [0.89, 0.89, 5.83], [2.67, 11.46, 7.88], [6.76, 3.98, 8.64], [6.13, 8.39, 1.93], [9.41, 8.8, 8.14], [3.6, 1.88, 6.0], [1.38, 5.35, 4.24], [3.97, 4.92, 5.86], [6.28, 1.17, 4.85], [8.19, 6.04, 6.76], [9.25, 2.18, 1.01]]}}, "density": {"method": "The volume that VASP's r²SCAN+rVV10 gave after the learned potential's quench.", "known_error": "It was 4% from the measured density (root mean square) in 45 oxide glasses and dense films.", "g_per_cm3": 3.0}, "thermal_conductivity": {"method": "Calculated by the harmonic theory of Allen and Feldman, in r²SCAN+rVV10 without spin, by our plane-wave PAW DFT code. That relaxed the cell's atoms again at its volume, to 0.003 eV/Å, and found its force constants by perturbation theory, at 500 eV and Γ. They were interpolated to 4×4×4 wavevectors, with the long-ranged forces of the Born charges. A mode's diffusivity sums its couplings to the others by the heat flux, and we gave that sum's delta function a Gaussian's standard deviation of 1.4 meV, which is four spacings of the lower half of the modes. The modes have Bose–Einstein statistics, and the structure is frozen at every temperature. Anharmonicity, the long free paths of sound waves, any electrons' heat and a film's interfaces are left out.", "known_error": "It usually reads low, and it failed its check on films. For about 55 bulk oxide glasses at room temperature, it gave a median 0.8 of the measured value, and 0.65 to 1.1 for eight in ten. About a quarter of those were measured as diffusivities, which we multiplied by our own heat capacities. For 19 oxide and nitride films the median was 0.8 too, but that range was 0.5 to 1.6, and it predicted the changes between one laboratory's films no better than assuming none. In–Zn and In–Ga–Zn oxides read 0.45 to 0.75, and no oxide of Hf or Zr could be checked. Other temperatures are nearly unchecked, and the cold values can be much lower still, as Si₃N₄'s was at 100 K.", "at_300_k_w_per_m_k": 0.693, "along_x_y_and_z_at_300_k_w_per_m_k": [0.681, 0.693, 0.703], "by_temperature_w_per_m_k": {"100 K": 0.369, "150 K": 0.492, "200 K": 0.579, "250 K": 0.643, "300 K": 0.693, "400 K": 0.762, "500 K": 0.806, "600 K": 0.835}}, "dielectric_response": {"method": "Perturbation theory in r²SCAN+rVV10 by our DFT code, on a shifted 2×2×2 mesh, with the ions' part from the harmonic modes at Γ. One soft mode can dominate that part in a cell.", "known_error": "These weren't themselves checked against measurements. In 356 oxide cells both constants were a median 2% above those of a method in VASP, whose static constant erred by about 25% against measured oxides. That one was 1.6 to 1.8 times too high for five of nine films with much La or Zr, and only 0.4 to 0.6 of the four highest measured constants, those of Nb₂O₅, SrTa₂O₆, LaLuO₃ and a bismuth borate.", "electronic_dielectric_constant": 2.41, "static_dielectric_constant": 5.96, "mean_born_charges_e": {"Al": 2.72, "Ba": 2.61, "O": -1.69, "P": 3.47, "Si": 3.21}}, "run_times": ["r²SCAN+rVV10 relaxation, perturbation theory with a field and Allen–Feldman sums in our DFT code (102 atoms): 456 s on 16 vCPUs (AMD EPYC)."]}